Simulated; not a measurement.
{"formula": "SrNi3Cu9", "space_group": "C2/m", "property": "electric field gradients and quadrupole couplings", "method": {"name": "r²SCAN", "program": "our DFT code", "known_error": "In our tests on 74 crystals, 83 quadrupole couplings of various elements lay typically 10% from the measured ones, and within 25% four times in five, though small ones can be far off."}, "notes": ["The gradients are for atoms at rest. Vzz is the tensor's principal value of largest size. A coupling is the size of eQVzz/h, for the isotope's tabulated quadrupole moment Q (Stone, IAEA, INDC(NDS)-0833, 2021). A site's number counts its element's sites in the structure's order."], "caution": "Some of these results are doubtful; see the notes after them.", "structure": {"cell": {"a": 4.759, "b": 12.002, "c": 6.354, "beta": 111.13}, "sites": [["Sr", "2a", 0, 0, 0], ["Ni", "2c", 0, 0, 0.5], ["Ni", "4e", 0.25, 0.25, 0], ["Cu", "2d", 0, 0.5, 0.5], ["Cu", "8j", 0.1175, 0.3808, 0.2358], ["Cu", "8j", 0.1671, 0.1784, 0.3536]], "relaxed_in": "r²SCAN", "starting_structure": "a calculated one from the Alexandria database"}, "values": {"sites": {"Sr": {"Vzz_1e21_V_per_m2": 1.97, "asymmetry": 0.71, "isotope": "87Sr", "quadrupole_coupling_size_MHz": 14.5, "highest_NQR_line_MHz": 2.32}, "Ni1": {"Vzz_1e21_V_per_m2": 2.4, "asymmetry": 0.68, "isotope": "61Ni", "quadrupole_coupling_size_MHz": 9.39, "highest_NQR_line_MHz": 5.05}, "Ni2": {"Vzz_1e21_V_per_m2": -1.53, "asymmetry": 0.94, "isotope": "61Ni", "quadrupole_coupling_size_MHz": 6.0, "highest_NQR_line_MHz": 3.42}, "Cu1": {"Vzz_1e21_V_per_m2": 4.14, "asymmetry": 0.99, "isotope": "63Cu", "quadrupole_coupling_size_MHz": 22.0, "highest_NQR_line_MHz": 12.7}, "Cu2": {"Vzz_1e21_V_per_m2": -4.1, "asymmetry": 0.18, "Vzz_axis": "at 34° to its shortest bond (to Ni)", "isotope": "63Cu", "quadrupole_coupling_size_MHz": 21.8, "highest_NQR_line_MHz": 11.0}, "Cu3": {"Vzz_1e21_V_per_m2": 2.72, "asymmetry": 0.93, "Vzz_axis": "towards a neighbouring Cu", "isotope": "63Cu", "quadrupole_coupling_size_MHz": 14.5, "highest_NQR_line_MHz": 8.22}}}, "ground_state": {"method": "r²SCAN", "program": "our DFT code", "energy_above_hull_meV_per_atom": 53, "magnetic_order": "none"}, "notes_on_the_results": {"notes": ["By Löwdin's projections, Cu1's d orbitals hold 9.77 electrons, and dxy + dx²−y² − (dxz + dyz)/2 − dz² is −0.01, with z along the axis of Vzz; Cu2's d orbitals hold 9.77 electrons, and dxy + dx²−y² − (dxz + dyz)/2 − dz² is +0.03, with z along the axis of Vzz; Cu3's d orbitals hold 9.79 electrons, and dxy + dx²−y² − (dxz + dyz)/2 − dz² is −0.02, with z along the axis of Vzz. These counts move charge from anions to cations, so they compare only between sites with like neighbours, and to about 0.03 electron. A positive imbalance makes Vzz more positive, but uneven p orbitals, which aren't counted, often outweigh it.", "The gradient at Ni1 and Ni2 is less sure than the known error says. In our repeats of gradients over 0.3 × 10²¹ V/m² that passed our other checks, our DFT code's and VASP's sizes differed by over a quarter at 17 of 48 sites of Ni and 12 of 44 of Ir, against 4% of all others.", "At Sr, Ni1 and Ni2, a coarser mesh of k-points may change the gradient by up to a quarter, or by 0.04 × 10²¹ V/m² where it is small.", "Where the asymmetry is near 1, Vzz's sign and axis say little."]}, "run_times": {"this_property": ["Our DFT code, r²SCAN single point with electric field gradients, 2 runs (13 atoms): 36 s (640 k-points) and 57 s (1,176 k-points) on 16 vCPUs (AMD EPYC).", "Our DFT code, r²SCAN single point (13 atoms, 640 k-points): 47 s on 16 vCPUs (AMD EPYC).", "Together these used 37 vCPU-minutes."]}}